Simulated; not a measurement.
{"series": "AlH(CH3)2Cl* + TiCl3* → Al(CH3)2Cl* + TiHCl3*, on the clean faces of conductors", "what_changes": "the face", "about": "These values are gathered from the members' own records, and the series may have further members that aren't given here. A pair of members is compared in the methods that have both. The methods disagree on it if two put it in opposite orders, each by more than any stated margin, and it's otherwise too close to tell if one is within that margin. Signs are counted likewise. A percentage is null where the mean size is within the margin. Agreement between methods doesn't show that they're right.", "quantities": [{"quantity": "the reaction's energy, in eV", "methods_and_checks": ["Plane-wave PAW DFT. rev-vdW-DF2 made the structures and vibrations, from starts that learned potentials proposed, and r²SCAN+rVV10, optB88-vdW and RPBE are single points on those structures. optB88-vdW is close kin to rev-vdW-DF2, so their agreement shows little, and RPBE has no dispersion, so it binds large fragments too weakly. A star marks what is adsorbed. Each fragment is alone in its cell on a clean face, where a film that grows is crowded and rough. Energies are electronic, with no zero-point energy unless they say so. Against 9 binding energies of H, O and small molecules on Ru, Rh and Ir, derived from measurements, the mean absolute error was 0.33 eV (29% of the mean size) in rev-vdW-DF2, 0.49 (43%) in r²SCAN+rVV10, 0.33 (29%) in optB88-vdW and 0.29 (25%) in RPBE. In rev-vdW-DF2, all of them were too strong. RPBE's error is mostly that of NH₃ and two alkanes, which it binds too weakly or not at all. In rev-vdW-DF2, 7 differences between them of over 0.2 eV (0.61 on average) were 25% off, and 100% had the right sign. So rev-vdW-DF2 missed our pass mark (0.2 eV and 25%, with differences under 50% off and 85% right in sign). Trends between faces are barely tested. No measured case had a halogen, a precursor or a large ligand, or was on Mo or a compound. In all 26 whole reactions that were checked against tabulated enthalpies (of metal halides, carbonyls and RuO₄), all four methods put the way from the gaseous precursor to the film too far uphill, by a mean 1.6 to 1.9 eV a molecule (47% to 57% of the mean size). Their spread doesn't show this error, and how it's shared among the steps is unknown."], "members": [{"member": "Al₃Ti(110)", "note": "TiCl3* has a moment in r²SCAN+rVV10 that differs from rev-vdW-DF2's by over 2 μB, so that energy may include the slab's own magnetism. ", "rev-vdW-DF2": -0.22, "r²SCAN+rVV10": -0.01, "optB88-vdW": -0.23, "RPBE": -0.24}, {"member": "γ-TiAl(110)", "note": "AlH(CH3)2Cl* is 0.19 eV higher in rev-vdW-DF2 in the lowest pose found with no bond past the usual limit. TiCl3* has a moment, but r²SCAN+rVV10 would make the whole slab a magnet. So that method ran without spin, and its energy includes rev-vdW-DF2's change with spin, of -0.01 eV. TiCl3* has a moment in RPBE that differs from rev-vdW-DF2's by over 2 μB, so that energy may include the slab's own magnetism.", "rev-vdW-DF2": -0.47, "r²SCAN+rVV10": -0.46, "optB88-vdW": -0.52, "RPBE": -0.53}]}, {"quantity": "the barrier, as the rise from the reactants to the highest of them, the top and the products, in eV"}]}